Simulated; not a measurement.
{"formula": "Y3RhTe", "space_group": "P2_1/m", "property": "electric field gradients and quadrupole couplings", "method": {"name": "r²SCAN+rVV10", "program": "dft", "known_error": "In our tests on 74 crystals, 83 quadrupole couplings of various elements lay typically 10% from the measured ones, and within 25% four times in five, though small ones can be far off."}, "notes": ["The gradients are for atoms at rest. Vzz is the tensor's principal value of largest size. A site's number counts its element's sites in the structure's order.", "Spin–orbit coupling is left out, which can move the gradients at and beside Te. In our tests it moved some heavy elements' by next to nothing, and Bi's in Bi₂Se₃ by over half."], "caution": "Some of these results are doubtful; see the notes after them.", "structure": {"cell": {"a": 8.533, "b": 3.87, "c": 8.696, "beta": 89.01}, "sites": [["Y", "2e", 0.092, 0.25, 0.145], ["Y", "2e", 0.665, 0.25, 0.1471], ["Y", "2e", 0.8349, 0.25, 0.5051], ["Rh", "2e", 0.109, 0.25, 0.7266], ["Te", "2e", 0.6131, 0.25, 0.7966]], "relaxed_in": "r²SCAN+rVV10", "starting_structure": "a calculated one from the Alexandria database"}, "values": {"sites": {"Y1": {"Vzz_1e21_V_per_m2": -4.25, "asymmetry": 0.91}, "Y2": {"Vzz_1e21_V_per_m2": 6.9, "asymmetry": 0.59}, "Y3": {"Vzz_1e21_V_per_m2": 5.44, "asymmetry": 0.63}, "Rh": {"Vzz_1e21_V_per_m2": -10.8, "asymmetry": 0.74, "Vzz_axis": "at 87° to its shortest bond (to Y)"}, "Te": {"Vzz_1e21_V_per_m2": -8.98, "asymmetry": 0.54}}}, "ground_state": {"method": "r²SCAN+rVV10", "program": "dft", "energy_above_hull_meV_per_atom": 126, "magnetic_order": "none"}, "notes_on_the_results": {"notes": ["By Löwdin's projections, Rh's d orbitals hold 8.44 electrons, and dxy + dx²−y² − (dxz + dyz)/2 − dz² is +0.05, with z along the axis of Vzz. These counts move charge from anions to cations, so they compare only between sites with like neighbours, and to about 0.03 electron. A positive imbalance makes Vzz more positive, but uneven p orbitals, which aren't counted, often outweigh it.", "At Y1, Y2, Y3 and Te, a coarser mesh of k-points may change the gradient by up to a quarter, or by 0.04 × 10²¹ V/m² where it is small.", "Where the asymmetry is near 1, Vzz's sign and axis say little."]}, "run_times": {"this_property": ["r²SCAN+rVV10 single point with electric field gradients, 2 runs (10 atoms): 26 s (720 k-points) and 47 s (1,372 k-points) on 16 vCPUs (Intel Xeon).", "r²SCAN+rVV10 single point (10 atoms, 288 k-points): 36 s on 16 vCPUs (Intel Xeon).", "Together these used 29 vCPU-minutes."]}}